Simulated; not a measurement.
{"stack_from_the_bottom_up": "Ni2Si(010) | 4 atomic planes of Ru(0001) | Ni2Si(010)", "subject": "The electrical resistance and the adhesion of a thin crystalline layer between two conductors, as at the floor of a via in a chip's wiring.", "series": ["Conductors on both sides of 4 atomic planes of Ru(0001) (what changes is the conductor, and with it the match of the lattices)"], "method": {"structure": "Plane-wave PAW r²SCAN in our DFT code, at 0 K, with a smooth cutoff centred on 480 eV and no spin–orbit coupling. The slab has 212 atoms and 69 Å², with vacuum beyond it and a dipole correction. Its crystals share one plane lattice, at which each bulk was relaxed along the normal. Each lead's outer planes keep that bulk's spacing, and the upper ones move as one block. The rest was relaxed with 12 k-points in the plane and 0.2 eV of Gaussian smearing, without spin.", "search": "The learned potentials PET-MAD-XS and PET-MAD proposed forms, in 360 relaxations and short anneals. Those varied each crystal's translation and twin, and the number of each lead's atoms at its face (by whole formula units), which come from or go to its bulk. 2 of 2 independent searches ended within 0.01 J/m² of PET-MAD's lowest. r²SCAN relaxed 3 forms, and the lowest that kept both leads' crystals whole is given. The faces, their terminations and orientation, and the repeat were chosen, and not searched. The interfaces were kept sharp, so mixing and reaction weren't tried.", "resistance": "Landauer transmission at zero bias between two semi-infinite perfect crystals, from plane-wave PAW DFT in our DFT code, in r²SCAN, PBEsol and LAK (the meta-GGA of Lebeda, Aschebrock and Kümmel), all on one structure. The junction's potential comes from a slab of 332 atoms, with about 15 Å or more of each crystal, k-points that span 38 Å or more, a Gaussian smearing of 0.1 eV and no search for lower electronic states. Each crystal's potential comes from a bulk run of its own. The plane waves fade out smoothly around 480 eV in r²SCAN, 360 eV in PBEsol and 570 eV in LAK. The conductance per area, G, is averaged over the electrons' energies at 300 K, with the atoms at rest, and is summed over 72 inequivalent k-points in r²SCAN, on a fixed mesh of 14×10. With G₁ and G₂ the perfect crystals' ballistic conductances, the specific resistance is 1/G − (1/G₁ + 1/G₂)/2, a formula that takes the arriving electrons' directions to be randomised. 1 fΩ m² is 10⁻¹⁵ Ω m².", "adhesion": "The work of adhesion parts two materials. A bare lead is left with a perfect, pure face, for which any atoms come from or go to its bulk, and a film stays on its other side. The stack has the same layers from both ends, so only its upper side was parted. Each half keeps the stack's plane lattice, and was shaken and relaxed by r²SCAN, with no search for reconstructions. The energies are single points with 28 k-points and 0.15 eV of smearing, extrapolated to none, each with a search for lower electronic states, which tries other magnetic orders in r²SCAN only. PBEsol and RPBE use r²SCAN's structures, scaled evenly to their own mean volume of the two leads."}, "checks_and_errors": {"resistance": "This method missed its lab check. On sharp joins of 27 pairs of elemental metals, the main method differed from the resistances measured in cold, mostly sputtered multilayers by a factor of 1.8 on average, with 16 too high, and several off by over threefold. A magnet counted by a quarter of the sum of its two spins' resistances. Without the 4 pairs that mix most in those samples the mean factor was 1.6. Where two pairs' measurements differ by over 75%, it ordered them rightly 83% of the time. Through a layer of h-BN it was many orders of magnitude under the one measurement, whose transferred sheet may not have been in clean contact. We found no usable measurement for a conducting liner, a residue or a compound's join. As a second code, SIESTA with TBtrans repeated 88 of our smaller junctions in PBEsol, on the same structures and by the same formula. Of those, 53 had a liner or residue, and 81 were drawn at random. It gave no result on 2 more. It hadn't finished 2 more. Our DFT code's whole resistance differed from SIESTA's by a median 1.9%, and by at most 17%.", "adhesion": "Works of adhesion missed our lab check, on 12 similar pairs, nearly all with Cu. Clean cells at 0 K differed from the measurements, most of which were made hot, by 99% of their size on average (10 too high).", "our_tests_of_these_stacks": "In 12 stacks, longer leads with refined k-points moved the resistance by under 4%, but by 9% through graphene. In eight, denser k-points moved the work by under 1%. Relaxing 4 Å more of each lead moved the work by up to 3%, and the resistance by up to 4% in six joins and by 5, 9 and 21% through three crystalline films. In 11 such stacks drawn at random, a search of twice the effort from another seed found a form over 0.01 J/m² lower once, by 0.08 J/m². The match matters more: Mo(001) | TiN(001) | Mo(001) had about three times the resistance and twice the adhesion with Mo[100] along TiN[110], atom for atom, as with their cube axes aligned, at 8:9 cells. ", "limits": "The film has no vacancies or grain boundaries, and its atoms are at rest, so it lacks a real film's own resistivity, and its resistance needn't rise with its thickness. A real liner is often amorphous, off its formula or oxidised. A small repeat has no widely spaced misfit dislocations, and fixes the crystals' orientation and strain."}, "layers_in_r²SCAN": {"lower Ni2Si": {"crystal": "δ phase", "axes_of_its_indices_A": [4.9, 3.7, 7.0], "surface_cells": 2, "principal_strains_in_the_plane_percent": [1.2, -0.9], "strain_along_the_normal_percent": -0.1}, "Ru": {"crystal": "hcp", "surface_cells": 11, "principal_strains_in_the_plane_percent": [1.8, -2.3], "height_from_its_lowest_atom_to_its_highest_A": 6.62, "mean_and_largest_distance_of_an_atom_from_its_crystal's_site_A": [0.06, 0.13], "least_angle_between_its_closest_rows_and_those_of_the_crystal_below_deg": 1}, "upper Ni2Si": {"crystal": "δ phase", "axes_of_its_indices_A": [4.9, 3.7, 7.0], "surface_cells": 2, "principal_strains_in_the_plane_percent": [1.2, -0.9], "strain_along_the_normal_percent": -0.1, "least_angle_between_its_closest_rows_and_those_of_the_crystal_below_deg": 1}, "atoms_added_to_the_lower_and_the_upper_lead's_perfect_face": [0, 0]}, "resistance": {"by_method": {"r²SCAN": {"specific_resistance_fOhm_m2": 2.25, "conductance_per_fOhm_m2": 0.2654, "perfect_crystal's_ballistic_conductance_per_fOhm_m2": 0.66, "percent_of_channels_reflected": 59.8, "change_in_the_resistance_on_every_other_k_point_percent": -5.6}, "PBEsol": {"specific_resistance_fOhm_m2": 2.26, "conductance_per_fOhm_m2": 0.266, "perfect_crystal's_ballistic_conductance_per_fOhm_m2": 0.665, "percent_of_channels_reflected": 60.0, "change_in_the_resistance_on_every_other_k_point_percent": -5.5}, "LAK": {"specific_resistance_fOhm_m2": 2.28, "conductance_per_fOhm_m2": 0.2609, "perfect_crystal's_ballistic_conductance_per_fOhm_m2": 0.645, "percent_of_channels_reflected": 59.5, "change_in_the_resistance_on_every_other_k_point_percent": -5.0}}, "range_across_methods_as_percent_of_their_mean": 1.3, "what_it_adds_to_a_via_of_10_by_10_nm_in_r²SCAN_ohm": 22.5}, "adhesion": {"Ru | upper Ni2Si": {"work_of_adhesion_J_m2": {"r²SCAN": 4.26, "PBEsol": 4.54, "RPBE": 3.51}, "work_functions_of_the_parted_faces_in_r²SCAN_eV": {"lower half": 5.0, "upper half": 4.99}}}, "with_copper_for_comparison": {"Cu(111) | 4 atomic planes of Ru(0001) | Cu(111)": {"specific_resistance_fOhm_m2": {"r²SCAN": 1.09, "PBEsol": 1.11, "LAK": 1.06}, "work_of_adhesion_J_m2": {"r²SCAN": 3.29, "PBEsol": 3.53, "RPBE": 2.54}}}, "bonds_and_charges_in_r²SCAN": {"lower Ni2Si | Ru": {"spacing_of_the_two_first_layers_A": 2.12, "their_ranges_of_heights_A": [0.29, 0.22], "pairs_of_the_two_materials": {"Si-Ru": {"shortest_A": 2.4, "within_3.07_A": {"per_nm2": 15.9, "mean_A": 2.56}}, "Ni-Ru": {"shortest_A": 2.44, "within_3.3_A": {"per_nm2": 34.6, "mean_A": 2.69}}}, "atoms_at_the_interface": {"lower Ni2Si": {"Ni": {"atoms": 8, "mean_bader_charge_e": -0.2}, "Si": {"atoms": 4, "mean_bader_charge_e": 0.57}}, "Ru": {"Ru": {"atoms": 11, "mean_bader_charge_e": -0.1}}}}, "Ru | upper Ni2Si": {"spacing_of_the_two_first_layers_A": 2.12, "their_ranges_of_heights_A": [0.22, 0.29], "pairs_of_the_two_materials": {"Ru-Si": {"shortest_A": 2.4, "within_3.07_A": {"per_nm2": 15.9, "mean_A": 2.56}}, "Ru-Ni": {"shortest_A": 2.44, "within_3.3_A": {"per_nm2": 34.6, "mean_A": 2.69}}}, "atoms_at_the_interface": {"Ru": {"Ru": {"atoms": 11, "mean_bader_charge_e": -0.1}}, "upper Ni2Si": {"Si": {"atoms": 4, "mean_bader_charge_e": 0.57}, "Ni": {"atoms": 8, "mean_bader_charge_e": -0.2}}}}, "the leads' deeper relaxed planes": {"lower Ni2Si": {"Ni": {"atoms": 24, "mean_bader_charge_e": -0.28}, "Si": {"atoms": 12, "mean_bader_charge_e": 0.56}}, "upper Ni2Si": {"Si": {"atoms": 12, "mean_bader_charge_e": 0.56}, "Ni": {"atoms": 24, "mean_bader_charge_e": -0.28}}}, "net_bader_charge_e_per_nm2": {"lower Ni2Si": 1.3, "Ru": -2.6, "upper Ni2Si": 1.3}}, "structure": {"about": "The relaxed slab. Its first 36 atoms and its next 36 are perfect crystal, which the lower and the upper lead continue.", "cell_A": [[7.0575, 0.0, 0.0], [0.1704, 9.8212, 0.0], [0.0, 0.0, 46.0]], "atoms_A": [["Ni", 5.997, 9.237, 10.193], ["Ni", 5.912, 4.326, 10.193], ["Ni", 3.264, 6.781, 10.193], ["Ni", 3.179, 1.87, 10.193], ["Ni", 1.422, 8.611, 10.193], ["Ni", 1.336, 3.701, 10.193], ["Ni", 0.762, 6.158, 10.193], ["Ni", 0.677, 1.247, 10.193], ["Si", 3.697, 9.421, 10.193], ["Si", 3.612, 4.51, 10.193], ["Si", 5.559, 6.965, 10.193], ["Si", 5.473, 2.054, 10.193], ["Ni", 6.795, 7.556, 8.346], ["Ni", 6.71, 2.645, 8.346], ["Ni", 2.3, 0.19, 8.346], ["Ni", 2.385, 5.101, 8.346], ["Ni", 4.313, 8.181, 8.346], ["Ni", 4.228, 3.271, 8.346], ["Ni", 4.802, 0.814, 8.346], ["Ni", 4.887, 5.724, 8.346], ["Si", 2.038, 7.372, 8.346], ["Si", 1.953, 2.461, 8.346], ["Si", 0.006, 0.007, 8.346], ["Si", 0.091, 4.917, 8.346], ["Ni", 5.997, 9.237, 6.5], ["Ni", 5.912, 4.326, 6.5], ["Ni", 3.264, 6.781, 6.5], ["Ni", 3.179, 1.87, 6.5], ["Ni", 1.422, 8.611, 6.5], ["Ni", 1.336, 3.701, 6.5], ["Ni", 0.762, 6.158, 6.5], ["Ni", 0.677, 1.247, 6.5], ["Si", 3.697, 9.421, 6.5], ["Si", 3.612, 4.51, 6.5], ["Si", 5.559, 6.965, 6.5], ["Si", 5.473, 2.054, 6.5], ["Si", 0.24, 2.428, 35.575], ["Si", 0.325, 7.339, 35.575], ["Si", 2.272, 9.793, 35.575], ["Si", 2.187, 4.883, 35.575], ["Ni", 5.036, 3.235, 35.575], ["Ni", 5.122, 8.146, 35.575], ["Ni", 4.377, 0.781, 35.575], ["Ni", 4.462, 5.692, 35.575], ["Ni", 2.534, 2.612, 35.575], ["Ni", 2.619, 7.522, 35.575], ["Ni", 6.859, 0.156, 35.575], ["Ni", 6.944, 5.067, 35.575], ["Si", 5.793, 9.386, 37.422], ["Si", 5.708, 4.475, 37.422], ["Si", 3.761, 2.021, 37.422], ["Si", 3.846, 6.931, 37.422], ["Ni", 0.996, 8.579, 37.422], ["Ni", 0.911, 3.668, 37.422], ["Ni", 1.486, 1.212, 37.422], ["Ni", 1.571, 6.122, 37.422], ["Ni", 3.499, 9.202, 37.422], ["Ni", 3.414, 4.292, 37.422], ["Ni", 6.061, 1.837, 37.422], ["Ni", 6.146, 6.747, 37.422], ["Si", 0.24, 2.428, 39.268], ["Si", 0.325, 7.339, 39.268], ["Si", 2.272, 9.793, 39.268], ["Si", 2.187, 4.883, 39.268], ["Ni", 5.036, 3.235, 39.268], ["Ni", 5.122, 8.146, 39.268], ["Ni", 4.377, 0.781, 39.268], ["Ni", 4.462, 5.692, 39.268], ["Ni", 2.534, 2.612, 39.268], ["Ni", 2.619, 7.522, 39.268], ["Ni", 6.859, 0.156, 39.268], ["Ni", 6.944, 5.067, 39.268], ["Ni", 5.752, 9.084, 17.537], ["Ni", 5.833, 4.298, 17.544], ["Ni", 3.297, 6.935, 17.526], ["Ni", 3.563, 2.337, 17.651], ["Ni", 1.226, 8.522, 17.475], ["Ni", 1.276, 3.656, 17.565], ["Ni", 0.771, 6.118, 17.538], ["Ni", 1.171, 1.159, 17.55], ["Si", 3.417, 9.666, 17.675], ["Si", 3.522, 4.655, 17.627], ["Si", 5.595, 6.795, 17.61], ["Si", 5.925, 1.827, 17.766], ["Ni", 6.754, 7.554, 15.708], ["Ni", 6.785, 2.552, 15.796], ["Ni", 2.262, 0.098, 15.634], ["Ni", 2.389, 5.138, 15.729], ["Ni", 4.306, 8.225, 15.677], ["Ni", 4.335, 3.354, 15.63], ["Ni", 4.739, 0.888, 15.869], ["Ni", 4.888, 5.765, 15.669], ["Si", 2.012, 7.386, 15.696], ["Si", 2.115, 2.437, 15.801], ["Si", 7.004, 0.044, 15.86], ["Si", 0.081, 4.858, 15.746], ["Ni", 6.0, 9.316, 13.945], ["Ni", 5.932, 4.293, 13.875], ["Ni", 3.247, 6.787, 13.864], ["Ni", 3.203, 1.867, 13.892], ["Ni", 1.377, 8.586, 13.813], ["Ni", 1.36, 3.676, 13.944], ["Ni", 0.73, 6.14, 13.886], ["Ni", 0.699, 1.227, 13.905], ["Si", 3.699, 9.42, 13.852], ["Si", 3.619, 4.537, 13.87], ["Si", 5.539, 7.034, 13.867], ["Si", 5.503, 2.02, 13.936], ["Ni", 6.788, 7.571, 12.032], ["Ni", 6.713, 2.622, 12.051], ["Ni", 2.292, 0.207, 12.027], ["Ni", 2.383, 5.083, 12.039], ["Ni", 4.3, 8.177, 12.029], ["Ni", 4.233, 3.266, 12.038], ["Ni", 4.805, 0.813, 12.049], ["Ni", 4.902, 5.722, 12.045], ["Si", 2.022, 7.344, 12.023], ["Si", 1.957, 2.474, 12.056], ["Si", 7.05, 0.019, 12.051], ["Si", 0.096, 4.893, 12.041], ["Ru", 5.849, 0.348, 19.759], ["Ru", 1.522, 9.332, 19.773], ["Ru", 4.067, 8.39, 19.622], ["Ru", 6.686, 7.545, 19.612], ["Ru", 2.097, 6.626, 19.72], ["Ru", 4.653, 5.68, 19.576], ["Ru", 0.161, 4.807, 19.725], ["Ru", 2.669, 3.874, 19.745], ["Ru", 5.198, 3.037, 19.734], ["Ru", 0.691, 2.195, 19.746], ["Ru", 3.24, 1.225, 19.798], ["Ru", 4.312, 0.072, 21.823], ["Ru", 7.036, 9.013, 21.816], ["Ru", 2.535, 8.117, 21.782], ["Ru", 5.101, 7.21, 21.768], ["Ru", 0.561, 6.321, 21.809], ["Ru", 3.131, 5.439, 21.783], ["Ru", 5.669, 4.552, 21.814], ["Ru", 1.152, 3.667, 21.867], ["Ru", 3.702, 2.764, 21.877], ["Ru", 6.247, 1.887, 21.846], ["Ru", 1.723, 1.017, 21.879], ["Ru", 5.808, 0.384, 23.952], ["Ru", 1.475, 9.325, 23.946], ["Ru", 4.064, 8.379, 23.89], ["Ru", 6.598, 7.51, 23.922], ["Ru", 2.086, 6.633, 23.891], ["Ru", 4.636, 5.729, 23.901], ["Ru", 0.12, 4.845, 23.954], ["Ru", 2.657, 3.958, 23.985], ["Ru", 5.227, 3.075, 23.959], ["Ru", 0.687, 2.186, 24.0], ["Ru", 3.252, 1.281, 23.986], ["Ru", 4.263, 0.065, 25.995], ["Ru", 6.994, 9.048, 26.01], ["Ru", 2.547, 8.172, 25.97], ["Ru", 5.097, 7.2, 26.021], ["Ru", 0.59, 6.36, 26.034], ["Ru", 3.12, 5.522, 26.023], ["Ru", 5.628, 4.589, 26.043], ["Ru", 1.135, 3.717, 26.192], ["Ru", 3.691, 2.772, 26.048], ["Ru", 6.159, 1.851, 26.157], ["Ru", 1.719, 1.007, 26.145], ["Si", 0.197, 2.6, 28.156], ["Si", 6.933, 7.57, 28.004], ["Si", 2.554, 9.555, 28.092], ["Si", 2.273, 4.738, 28.141], ["Ni", 5.02, 3.276, 28.23], ["Ni", 4.631, 8.236, 28.219], ["Ni", 4.574, 0.872, 28.294], ["Ni", 4.518, 5.739, 28.203], ["Ni", 2.495, 2.457, 28.242], ["Ni", 2.235, 7.06, 28.118], ["Ni", 0.047, 0.311, 28.233], ["Ni", 7.019, 5.097, 28.224], ["Si", 5.852, 9.352, 29.911], ["Si", 5.715, 4.534, 30.022], ["Si", 3.784, 2.007, 30.071], ["Si", 3.683, 6.958, 29.967], ["Ni", 1.058, 8.506, 29.901], ["Ni", 0.909, 3.629, 30.098], ["Ni", 1.491, 1.168, 30.094], ["Ni", 1.463, 6.04, 30.138], ["Ni", 3.535, 9.295, 30.133], ["Ni", 3.407, 4.255, 30.039], ["Ni", 6.1, 1.842, 30.06], ["Ni", 6.07, 6.84, 29.972], ["Si", 0.258, 2.361, 31.901], ["Si", 0.294, 7.372, 31.831], ["Si", 2.268, 9.793, 31.917], ["Si", 2.179, 4.857, 31.898], ["Ni", 5.066, 3.254, 31.883], ["Ni", 5.098, 8.166, 31.863], ["Ni", 4.42, 0.807, 31.953], ["Ni", 4.438, 5.717, 31.823], ["Ni", 2.551, 2.607, 31.905], ["Ni", 2.595, 7.525, 31.877], ["Ni", 6.855, 0.08, 31.824], ["Ni", 6.923, 5.099, 31.893], ["Si", 5.805, 9.374, 33.717], ["Si", 5.702, 4.501, 33.728], ["Si", 3.776, 2.049, 33.744], ["Si", 3.841, 6.918, 33.712], ["Ni", 0.993, 8.579, 33.718], ["Ni", 0.896, 3.671, 33.724], ["Ni", 1.498, 1.216, 33.74], ["Ni", 1.565, 6.127, 33.731], ["Ni", 3.506, 9.185, 33.74], ["Ni", 3.416, 4.31, 33.729], ["Ni", 6.067, 1.822, 33.735], ["Ni", 6.143, 6.771, 33.716]]}, "run_times": ["r²SCAN relaxation of a bulk crystal, in our DFT code, 2 runs (2 to 12 atoms): 8 to 43 s each on 8 vCPUs (AMD EPYC).", "r²SCAN relaxation of the bulk crystals on their common plane lattice, in our DFT code (12 atoms): 158 s on 16 vCPUs (AMD EPYC).", "search for the stack's forms with the learned potentials PET-MAD-XS and PET-MAD, 2 runs (212 atoms): 887 to 1,065 s each on 16 vCPUs (AMD EPYC).", "r²SCAN relaxation of the stack, in our DFT code, 3 runs (212 atoms): 41 to 53 s each on one H100.", "r²SCAN single point, in our DFT code, 2 runs (128 to 212 atoms): 79 to 128 s each on one H100.", "r²SCAN relaxation of one of the parted halves, in our DFT code (128 atoms): 20 s on one H100.", "PBEsol relaxation of a bulk crystal, in our DFT code (12 atoms): 23 s on 16 vCPUs (AMD EPYC).", "PBEsol single point, in our DFT code, 2 runs (128 to 212 atoms): 42 to 65 s each on one H100.", "RPBE relaxation of a bulk crystal, in our DFT code (12 atoms): 22 s on 16 vCPUs (AMD EPYC).", "RPBE single point, in our DFT code, 2 runs (128 to 212 atoms): 53 to 88 s each on one H100.", "r²SCAN relaxation of one of the parted halves, in our DFT code (84 atoms): 232 s on 16 vCPUs (AMD EPYC).", "r²SCAN single point, in our DFT code (84 atoms): 1,585 s on 16 vCPUs (Intel Xeon).", "PBEsol single point, in our DFT code (84 atoms): 766 s on 16 vCPUs (Intel Xeon).", "RPBE single point, in our DFT code (84 atoms): 1,096 s on 16 vCPUs (Intel Xeon).", "r²SCAN transmission in our DFT code (332 atoms): 293 s on one H100.", "PBEsol transmission in our DFT code (332 atoms): 163 s on one H100.", "LAK transmission in our DFT code (332 atoms): 373 s on one H100."]}